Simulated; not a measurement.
{"formula": "Mg2In3Ga", "space_group": "Pmm2", "property": "plasma frequency and Fermi velocity", "method": {"name": "r²SCAN", "program": "The DFT code and BoltzTraP2 26.3.1", "known_error": "In our tests on 28 metals, its plasma frequencies missed the measured ones by 13% in the median and were mostly too high, most of all in the magnets Fe and FeSn, at 1.7 and 2.6 times the measured."}, "notes": ["BoltzTraP2 interpolated the bands from 4669 irreducible k-points. The sums over the Fermi surface are at 300 K, without spin–orbit coupling. The plasma frequency is Drude's, unscreened. All electrons are taken to have one mean free path λ, which isn't calculated. Correlations that make electrons heavier are left out."], "structure": {"cell": {"a": 3.108, "b": 4.304, "c": 10.314}, "sites": [["Mg", "1a", 0, 0, 0], ["Mg", "1b", 0, 0.5, 0.4607], ["In", "1c", 0.5, 0, 0.2971], ["In", "1c", 0.5, 0, 0.623], ["In", "1d", 0.5, 0.5, 0.8289], ["Ga", "1d", 0.5, 0.5, 0.1175]], "relaxed_in": "r²SCAN", "starting_structure": "a calculated one from the Alexandria database"}, "values": {"plasma_frequency_eV": 8.19, "rms_fermi_velocity_1e5_m_per_s": 12.0, "resistivity_times_mean_free_path_1e-16_ohm_m2": 9.25, "lowest_plasma_frequency_eV": 7.46, "highest_plasma_frequency_eV": 8.73, "resistivity_times_mean_free_path_along_best_axis_1e-16_ohm_m2": 8.24, "resistivity_times_mean_free_path_along_worst_axis_1e-16_ohm_m2": 10.6}, "ground_state": {"method": "r²SCAN", "program": "dft", "energy_above_hull_meV_per_atom": 73, "magnetic_order": "none"}, "notes_on_the_results": {"notes": ["The plasma frequency is 8.73 eV along c, 8.33 along a and 7.46 along b, with a root mean square of 8.19. On their own k-mesh, these sums have 0.41 states per eV and atom at the Fermi level.", "The resistivity times λ is 8.24 × 10⁻¹⁶ Ω m² along c, 9.20 along a and 10.6 along b, with a harmonic mean of 9.25."]}, "run_times": {"this_property": ["r²SCAN single point with band energies (6 atoms, 324 k-points, bands at 108 k-points): 26 s on 4 vCPUs (AMD EPYC).", "r²SCAN single point with band energies, 9 runs (6 atoms, 324 k-points): from 10 s (bands at 270 k-points) to 31 s (bands at 2,334 k-points) on 16 vCPUs (AMD EPYC), summing to 2.6 min.", "BoltzTraP2, band interpolation and Boltzmann transport, 4 runs (6 atoms, 8 bands): from 18 s (108 irreducible k-points) to 31 s (1,705 irreducible k-points) on 4 vCPUs (AMD EPYC), summing to 87 s.", "BoltzTraP2, band interpolation and Boltzmann transport (6 atoms, 8 bands, 4,669 irreducible k-points): 1.8 min on 32 vCPUs (AMD EPYC).", "Together these used 1.8 vCPU-hours."]}}